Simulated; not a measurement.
{"formula": "Cs3K2UO6", "space_group": "C2/m", "property": "electric field gradients and quadrupole couplings", "method": {"name": "r²SCAN", "program": "dft", "known_error": "In our tests on 74 crystals, none a known magnet or with a U, 83 quadrupole couplings lay typically 10% from the measured ones, but small ones can be far off, and in four salts with nearly degenerate d orbitals Fe's Mössbauer splittings were mostly 1.6 to 3 times too large."}, "notes": ["The gradients are for atoms at rest. Vzz is the tensor's principal value of largest size. A coupling is the size of eQVzz/h, for the isotope's tabulated quadrupole moment Q (Stone, IAEA, INDC(NDS)-0833, 2021). A site's number counts its element's sites in the structure's order.", "Spin–orbit coupling is left out, which can move the gradients at and beside U. In our tests it moved some heavy elements' by next to nothing, and Bi's in Bi₂Se₃ by over half.", "The gradients are those of the magnetic state, whose order, uneven filling of the orbitals or slight distortion can give a site a gradient or an asymmetry that the structure's symmetry forbids. Where it makes a site's atoms differ, the largest is given. An NQR line leaves out the hyperfine field of that order, which would split it.", "The remaining notes are on the crystal's structure and ground state.", "Without a U, r²SCAN can turn an insulating oxide or halide with moments into a metal.", "r²SCAN can give a metal moments that are too large, or that the real one lacks, and can choose the wrong order."], "caution": "The crystal's structure or ground state is in some doubt; see the notes after the results.", "structure": {"cell": {"a": 6.739, "b": 11.518, "c": 6.876, "beta": 107.43}, "sites": [["Cs", "2a", 0, 0, 0], ["Cs", "4g", 0, 0.326, 0], ["K", "4h", 0, 0.1655, 0.5], ["U", "2d", 0, 0.5, 0.5], ["O", "4i", 0.3051, 0, 0.6847], ["O", "8j", 0.1899, 0.375, 0.6779]], "relaxed_in": "r²SCAN", "starting_structure": "a calculated one from the Alexandria database"}, "values": {"sites": {"Cs1": {"Vzz_1e21_V_per_m2": -27.4, "asymmetry": 0.1, "isotope": "133Cs", "quadrupole_coupling_size_MHz": 2.28, "highest_NQR_line_MHz": 0.487}, "Cs2": {"Vzz_1e21_V_per_m2": -17.7, "asymmetry": 0.29, "isotope": "133Cs", "quadrupole_coupling_size_MHz": 1.47, "highest_NQR_line_MHz": 0.312}, "K": {"Vzz_1e21_V_per_m2": 3.78, "asymmetry": 0.27, "Vzz_axis": "at 68° to its shortest bond (to O)", "isotope": "39K", "quadrupole_coupling_size_MHz": 5.51, "highest_NQR_line_MHz": 2.79}, "U": {"Vzz_1e21_V_per_m2": null}, "O1": {"Vzz_1e21_V_per_m2": 5.03, "asymmetry": 0.08, "isotope": "17O", "quadrupole_coupling_size_MHz": 3.11, "highest_NQR_line_MHz": 0.932}, "O2": {"Vzz_1e21_V_per_m2": 5.22, "asymmetry": 0.09, "isotope": "17O", "quadrupole_coupling_size_MHz": 3.23, "highest_NQR_line_MHz": 0.967}}}, "ground_state": {"method": "r²SCAN", "program": "dft", "energy_above_hull_meV_per_atom": 59, "magnetic_order": "ferromagnetic", "kind_of_order_is_decided_in_this_method": false}, "notes_on_the_results": {"notes": ["In 10²¹ V/m², Vzz comes out as +102 (asymmetry 0.07) at U. That isn't given as a value, since the f shell may be partly filled, and this calculation can't be relied on for which of its orbitals are filled.", "At Cs1, Cs2, O1 and O2, a coarser mesh of k-points may change the gradient by up to a quarter, or by 0.04 × 10²¹ V/m² where it is small.", "The remaining notes are on the crystal's structure and ground state.", "The magnetic order is undecided, since a rougher run with opposed spins, which are slight within the atomic spheres, ended near or below parallel spins and wasn't followed up.", "The ground state's Fermi level lies about 0.3 eV below a gap of about 2.2 eV, with 1 hole between them for every 12 atoms.", "Spin–orbit coupling takes the ground state's density of states at the Fermi level from 0.30 to 0.47 per eV per atom."]}, "run_times": {"this_property": ["r²SCAN single point with electric field gradients, 2 runs (12 atoms, spin-polarised): 86 s (360 k-points) and 2.3 min (720 k-points) on 16 vCPUs (Intel Xeon)."]}}